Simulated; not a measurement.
{"formula": "MgV2O6", "space_group": "C2/m", "property": "point defect", "of": {"defect": "Mo on V's site"}, "method": {"name": "HSE06 supercell at one k-point, with the atoms held where r²SCAN left them after a search in PBEsol, and corrected for its size", "program": "VASP 6.6.1, with our DFT code for the band gap and the permittivities, and pydefect 0.10.1 for the correction", "known_error": "Twenty donors' levels were 0.13 eV from measured ones on average, but the eight deeper than 0.1 eV were 0.3 off and the worst 1.2."}, "notes": ["Charges from +1 to −1 were calculated, in a supercell of 72 atoms whose images lie 9.7 Å apart. There, at one mean-value k-point, away from Γ, VASP relaxed eight defect structures with PBEsol, and then, with r²SCAN, the best at each charge that the defect held. A relaxation stops, often at its first step in the second functional, once it is predicted to gain under 4 meV more in the first or 8 meV in the second, and that gain is counted. One that runs out of steps may have up to 50 meV left. The size correction (after Kumagai and Oba) uses a static permittivity of 8.1 to 19.4 by axis.", "Where Mo has a partly filled d or f shell, its levels are less sure, since its structures and spins are r²SCAN's, and a hybrid too can misplace such a shell.", "Only the nearest neighbours are listed, so longer bonds may be left out.", "In such a compound of V, HSE06's gap may be too wide as well as too narrow, and the levels' depths err with it.", "The remaining notes are on the crystal's structure and ground state.", "A real form can lie above another if it is made at high pressure or temperature. DFT can also misrank two forms, as r²SCAN puts rutile above anatase, and hcp Co above bcc.", "In our tests on thirteen oxides of pentavalent V, the gap in r²SCAN was from 13% narrower than the measured one to 30% wider, and more often wider."], "caution": "Some of these results are doubtful; see the notes after them.", "values": {"host_band_gap_eV": 4.16, "stable_charges": [1, 0], "transition_levels": [{"charges": "+1/0", "above_valence_band_eV": 3.29, "below_conduction_band_eV": 0.86}]}, "structure": {"cell": {"a": 9.327, "b": 3.439, "c": 6.784, "beta": 111.58}, "sites": [["Mg", "2a", 0, 0, 0], ["V", "4i", 0.1952, 0, 0.6596], ["O", "4i", 0.0416, 0, 0.7267], ["O", "4i", 0.3085, 0, 0.4364], ["O", "4i", 0.3488, 0, 0.8853]], "relaxed_in": "r²SCAN", "starting_structure": "a measured one from the Crystallography Open Database"}, "ground_state": {"method": "r²SCAN", "program": "our DFT code", "energy_above_hull_meV_per_atom": 13, "magnetic_order": "none"}, "notes_on_the_results": {"notes": ["VASP then ran HSE06 on two of the defect's structures and on the perfect cell, with the atoms held. Those are the states that were stable in r²SCAN or might become so, and the hybrid hasn't tested any other charge. The valence-band top is the perfect cell's highest level, moved by r²SCAN's step from its k-point to the true top, and the gap of 4.2 eV is HSE06's by our DFT code.", "As the Fermi level rises through the gap, the defect's charge goes from +1 to 0. (+1/0) lies 3.29 eV above the valence-band top and 0.86 eV below the conduction-band bottom. No negative state was found to be stable in the gap.", "Counting from the valence-band top, the study from r²SCAN's energies, in the same gap, has (+1/0) at 3.28 eV.", "At a charge of +1, it has 4 O at 1.72 to 1.85 Å, where V had 4 O at 1.65 to 1.83 Å. At a charge of 0, with one unpaired electron and 65% of the atoms' spin on one V, it has 4 O at 1.73 to 1.88 Å, where V had 4 O at 1.65 to 1.83 Å.", "At a charge of 0, HSE06 leaves a force of 2.2 eV/Å, net of any in the perfect cell, on an atom, so that state might gain up to some tenths of an eV by relaxing.", "The remaining notes are on the crystal's structure and ground state.", "The crystal lies 13 meV per atom above another structure of this formula, one built by analogy with a form of NiV₂O₆, in space group C2/c."]}, "run_times": {"this_property": ["Our DFT code, r²SCAN single point (9 atoms, 108 k-points): 7 s on 4 vCPUs (AMD EPYC).", "Our DFT code, HSE06 single point with band energies (9 atoms, 108 k-points, bands at 6 k-points): 45 s on 16 vCPUs (AMD EPYC).", "Our DFT code, r²SCAN single point with band energies (9 atoms, 240 k-points, bands at 4 k-points): 8 s on 4 vCPUs (AMD EPYC).", "Our DFT code, r²SCAN DFPT Γ-point phonons, permittivity and Born charges with their ground state (9 atoms, 108 k-points, 108-point k-mesh for the density and further k-points of its own for the field's response): 13 s on 16 vCPUs (AMD EPYC).", "pydefect, finite-size charge corrections, 9 runs: 2 to 3 s each on 4 vCPUs, summing to 21 s.", "Its runs, timed or not, include those on the perfect crystal, and the semilocal search for the defect's structures."]}}